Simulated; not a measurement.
{"formula": "SrNi2Ge2", "space_group": "I4/mmm", "property": "Raman spectrum", "method": {"name": "harmonic modes at Γ, from force constants by perturbation theory in r²SCAN", "program": "The DFT code, with our own scripts for the modes and their symmetries", "known_error": "In our tests on 8 metals, half of 23 measured Raman lines were met within 2.1%, but three were 13 to 15% off."}, "notes": ["Only a few kinds of bond are examined in naming a mode's motion, so it may also stretch others.", "The lines' areas aren't calculated.", "The k-points can move a metal's low modes far: in our tests a denser mesh raised one by half in one metal, and made a large imaginary one real in another."], "caution": "Some of these results are doubtful; see the notes after them.", "structure": {"cell": {"a": 4.15, "c": 10.359}, "sites": [["Sr", "2a", 0, 0, 0], ["Ni", "4d", 0, 0.5, 0.25], ["Ge", "4e", 0, 0, 0.357]], "relaxed_in": "r²SCAN", "starting_structure": "a calculated one from the Materials Project"}, "values": {"lines_allowed_by_symmetry": 4, "strongest_line_cm-1": null, "strongest_line_percent_of_area": null, "strongest_line_efficiency_1e-9_per_cm_per_sr": null, "total_efficiency_1e-9_per_cm_per_sr": null, "lines": [{"frequency_cm-1": 67, "symmetry": "Eg", "kinetic_energy_and_motion": "Ni 59%, Ge 41%"}, {"frequency_cm-1": 156, "symmetry": "A1g", "kinetic_energy_and_motion": "Ge 100%"}, {"frequency_cm-1": 171, "symmetry": "B1g", "kinetic_energy_and_motion": "Ni 100%"}, {"frequency_cm-1": 247, "symmetry": "Eg", "kinetic_energy_and_motion": "Ge 59%, Ni 41%; stretches Ni–Ge"}], "optical_modes_by_where_symmetry_allows_them": {"Raman": "A1g + B1g + 2Eg", "infrared": "2A2u + 2Eu"}}, "ground_state": {"method": "r²SCAN", "program": "dft", "energy_above_hull_meV_per_atom": 0, "magnetic_order": "none"}, "notes_on_the_results": {"notes": ["In r²SCAN the crystal has no gap, so any laser would be in resonance.", "A separate calculation of its harmonic spectrum, by frozen waves, found no imaginary mode at its own wavevectors."]}, "run_times": {"this_property": ["r²SCAN DFPT Γ-point phonons with their ground state (5 atoms, 972 k-points): 2.2 min on 16 vCPUs (AMD EPYC)."]}}